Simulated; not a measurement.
{"formula": "Au2O(TeO3)2", "space_group": "Pba2", "property": "electric field gradients and quadrupole couplings", "method": {"name": "r²SCAN+rVV10", "program": "dft", "known_error": "These runs use's own PAW data, which differ from the ground state's."}, "notes": ["The gradients are for atoms at rest. Vzz is the tensor's principal value of largest size. A coupling is the size of eQVzz/h, for the isotope's tabulated quadrupole moment Q (Stone, IAEA, INDC(NDS)-0833, 2021). A site's number counts its element's sites in the structure's order.", "Spin–orbit coupling is left out, which can move the gradients at and beside Au and Te. In our tests it moved some heavy elements' by next to nothing, and Bi's in Bi₂Se₃ by over half.", "The remaining notes are on the crystal's structure and ground state.", "In our tests on compounds of Rh, Ir, Pd, Pt or Au with oxygen or a halogen, the gap in r²SCAN+rVV10 was typically 30 to 50% narrower than HSE06's, which may itself be too wide."], "caution": "Some of these results are doubtful; see the notes after them.", "structure": {"cell": {"a": 6.848, "b": 11.926, "c": 3.97}, "sites": [["Au", "4c", 0.1883, 0.0665, 0], ["Te", "4c", 0.1251, 0.3266, 0.3091], ["O", "2a", 0, 0, 0.681], ["O", "4c", 0.0356, 0.2099, 0.0133], ["O", "4c", 0.1375, 0.6279, 0.3749], ["O", "4c", 0.1616, 0.4253, 0.9423]], "relaxed_in": "r²SCAN+rVV10", "starting_structure": "a guess, made by putting other elements into another crystal's structure, and relaxing or resizing it with learned potentials"}, "values": {"sites": {"Au": {"Vzz_1e21_V_per_m2": -5.57, "asymmetry": 0.54, "Vzz_axis": "at 71° to its shortest bond (to O)", "isotope": "197Au", "quadrupole_coupling_size_MHz": 73.6, "highest_NQR_line_MHz": 38.6}, "Te": {"Vzz_1e21_V_per_m2": -45.8, "asymmetry": 0.14}, "O1": {"Vzz_1e21_V_per_m2": -21.0, "asymmetry": 0.21, "isotope": "17O", "quadrupole_coupling_size_MHz": 13.0, "highest_NQR_line_MHz": 3.87}, "O2": {"Vzz_1e21_V_per_m2": 10.5, "asymmetry": 0.93, "isotope": "17O", "quadrupole_coupling_size_MHz": 6.48, "highest_NQR_line_MHz": 1.73}, "O3": {"Vzz_1e21_V_per_m2": 12.2, "asymmetry": 0.59, "isotope": "17O", "quadrupole_coupling_size_MHz": 7.55, "highest_NQR_line_MHz": 2.14}, "O4": {"Vzz_1e21_V_per_m2": -13.4, "asymmetry": 0.73, "isotope": "17O", "quadrupole_coupling_size_MHz": 8.26, "highest_NQR_line_MHz": 2.28}}}, "ground_state": {"method": "r²SCAN+rVV10", "program": "dft", "energy_above_hull_meV_per_atom": 117, "magnetic_order": "none"}, "notes_on_the_results": {"notes": ["By Löwdin's projections in the DFT code, Au's d orbitals hold 8.99 electrons, and dxy + dx²−y² − (dxz + dyz)/2 − dz² is +0.33, with z along the axis of Vzz. These counts move charge from anions to cations, so they compare only between sites with like neighbours, and to about 0.03 electron. A positive imbalance makes Vzz more positive, but uneven p orbitals, which aren't counted, often outweigh it.", "The gradient at Au is less sure than the known error says. Those of linear gold(I) were 11 to 38% too small, and those of square-planar gold(III) up to 1.9 mm/s off, most of all where the measured one is near zero.", "Where the asymmetry is near 1, Vzz's sign and axis say little."]}, "run_times": {"this_property": ["r²SCAN+rVV10 single point with electric field gradients (22 atoms, 112 k-points): 2.4 min on 4 vCPUs (Intel Xeon).", "r²SCAN+rVV10 single point (22 atoms, 112 k-points): 30 s on 16 vCPUs (AMD EPYC).", "Together these used 18 vCPU-minutes."]}}